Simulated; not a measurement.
{"formula": "La2MnVO6", "space_group": "P2_1/c", "property": "refractive index and optical absorption", "method": {"name": "r²SCAN+U by independent particles, moved to HSE06's gap, without excitons, local fields, phonons or spin–orbit coupling", "program": "dft", "known_error": "We have no test on magnets, and in our tests on 54 other crystals with direct gaps over 1.2 eV, it missed the refractive index measured below the gap by 3% on average."}, "notes": ["HSE06 can hold up moments and open a false gap in a compound that is really a metal, as many with one d electron or a mixed valence are.", "The onsets share the error of HSE06's gap. In our tests on 44 magnetic insulators of 3d metals, HSE06 missed the measured gap, mostly an edge of absorption, by 0.7 eV on average, and was usually too wide.", "Coordinates of k are in the reciprocal axes of the conventional cell.", "The remaining notes are on the crystal's structure and ground state.", "In our tests on oxides, the gap in r²SCAN with a U missed measured ones by 0.5 eV on average, and was about as often too wide as too narrow.", "r²SCAN+U can choose the wrong magnetic order, or give one to a crystal that really has none."], "caution": "Some of these results are doubtful; see the notes after them.", "structure": {"cell": {"a": 5.586, "b": 5.614, "c": 9.73, "beta": 125.02}, "sites": [["La", "4e", 0.2559, 0.0416, 0.7485], ["Mn", "2a", 0, 0, 0], ["V", "2d", 0.5, 0, 0.5], ["O", "4e", 0.1749, 0.0207, 0.2598], ["O", "4e", 0.2614, 0.6969, 0.0438], ["O", "4e", 0.3537, 0.2248, 0.0466]], "relaxed_in": "r²SCAN+U (U = 1.7 eV on Mn and 1 eV on V)", "starting_structure": "a calculated one from the Materials Project"}, "values": {"refractive_index_at_long_wavelengths": 2.4, "electronic_permittivity": 5.76, "refractive_index_at_589_nm": 3.02, "refractive_index_at_589_nm_by_polarisation": {"nearly perpendicular to the ab plane": 2.77, "at 5° from a": 3.13, "along b": 3.15}, "birefringence_at_long_wavelengths": 0.108, "birefringence_at_589_nm": 0.379, "abbe_number": null, "onset_of_direct_absorption_at_1_per_μm_eV": 1.77, "onset_above_band_gap_eV": 0.06, "onset_of_direct_absorption_at_10_per_μm_eV": 1.99, "direct_absorption_at_589_nm_per_μm": 17, "efficiency_of_an_ideal_solar_cell_0.5_μm_thick_by_direct_absorption_percent": 25.4}, "ground_state": {"method": "r²SCAN+U", "program": "dft", "energy_above_hull_meV_per_atom": 0, "magnetic_order": "ferromagnetic", "kind_of_order_is_decided_in_this_method": false}, "notes_on_the_results": {"notes": ["Every transition is moved up by 1.00 eV, which makes the least direct gap 1.71 eV, as in HSE06. That is also its band gap.", "The transition across r²SCAN+U's least direct gap, at the zone-boundary point k = (0.5, 0, 0), is weak: its Kane energy 2|p|²/m is 0.33 eV, as a mean over polarisations. That is summed over the 2 transitions within about 0.03 eV of the lowest. The first transition at that point whose mean Kane energy is 1 eV or more lies 2.66 eV higher.", "Some polarisation reaches 1 per μm at 1.72 eV, and at 1.85 eV all of them do, a spread of 0.13 eV. The first polarisation lies at 46° from c and the last at 16° from a, 86° apart.", "Up to 9 eV, the mean ε₂, smoothed, has peaks of 5.4 at 2.2 eV, 4.2 at 5.2 eV and 5.3 at 7.2 eV.", "Light of 589 nm lies above the direct gap, so the index there is the real part of a complex one, which we haven't tested and which can change fast with the wavelength. The mean index doesn't rise from 656 nm to 486, where it is 2.98 and 1.88, so it has no Abbe number.", "Sunlight (AM1.5G) offers 22.2 mA/cm² above the band gap of 1.71 eV, of which a film 500 nm thick on a mirror, with no reflection at its front, absorbs 19.6. With only the radiative loss of a perfect absorber with that gap, a film's efficiency would be 25.4%. That is as uncertain as the absorption near the edge.", "The shift exceeds the gap that it corrects, so the strength of the absorption near the edge is uncertain. Where that absorption is strong, the index is uncertain too, even at long wavelengths. In a magnet one shift for all transitions is crude, and those within an ion's own shell, which colour many such crystals, are missing. r²SCAN+U misplaces the f levels of La, so the transitions from or to them are unreliable.", "The remaining notes are on the crystal's structure and ground state.", "The magnetic order is undecided, since the lowest states are too close to rank with confidence.", "The gap depends on the order: in r²SCAN+U and on the same k-points, another state, with opposed spins and no net moment, has a gap that is 0.09 eV wider."]}, "run_times": {"this_property": ["HSE06 single point with band energies (20 atoms, 36 k-points, bands at 2 k-points, spin-polarised): 4.9 min on 16 vCPUs (AMD EPYC).", "r²SCAN+U single point with independent-particle optics, 2 runs (20 atoms, 150 k-points, spin-polarised): 80 s (1 k-point for the optics, 94 empty bands) and 13 min (124 empty bands) on 16 vCPUs (AMD EPYC).", "Together these used 5.2 vCPU-hours."]}}